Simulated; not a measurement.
{"formula": "MnIr6Ga5", "space_group": "Immm", "property": "Mössbauer parameters", "of": {"nucleus": "193Ir"}, "method": {"name": "r²SCAN", "program": "dft", "known_error": "These runs use the DFT code's usual PAW data, as the ground state did."}, "notes": ["The hyperfine field rests on the calculated magnetic order, leaves out its orbital and dipolar parts, which can be as large, and isn't given as a value. It has hardly been tested at this nucleus, and may be several times off.", "Spin–orbit coupling is left out, which can move the gradients at and beside Ir. In our tests it moved some heavy elements' by next to nothing, and Bi's in Bi₂Se₃ by over half.", "The gradients are those of the magnetic state, whose order, uneven filling of the orbitals or slight distortion can give a site a gradient or an asymmetry that the structure's symmetry forbids.", "A range runs over a site's atoms, which the magnetic state makes differ.", "The remaining notes are on the crystal's structure and ground state.", "r²SCAN can give a metal moments that are too large, or that the real one lacks, and can choose the wrong order."], "caution": "Some of these results are doubtful; see the notes after them.", "values": {"sites": {"Ir1": {"isomer_shift_mm_per_s": -1.03, "quadrupole_splitting_mm_per_s": 0.77, "Vzz_1e21_V_per_m2": 4.94, "asymmetry": 0.29, "Vzz_axis": "along c", "contact_hyperfine_field_T": null}, "Ir2": {"isomer_shift_mm_per_s": -1.17, "quadrupole_splitting_mm_per_s": -0.54, "Vzz_1e21_V_per_m2": {"from": -3.39, "to": -3.22}, "asymmetry": {"from": 0.52, "to": 0.71}, "contact_hyperfine_field_T": null}}, "mean_isomer_shift_mm_per_s": -1.12}, "structure": {"cell": {"a": 4.273, "b": 6.065, "c": 12.827}, "sites": [["Mn", "2a", 0, 0, 0], ["Ir", "4h", 0, 0.2421, 0.5], ["Ir", "8l", 0, 0.2534, 0.1694], ["Ga", "2d", 0.5, 0, 0.5], ["Ga", "4i", 0, 0, 0.3321], ["Ga", "4j", 0.5, 0, 0.1607]], "relaxed_in": "r²SCAN", "starting_structure": "a calculated one from the Alexandria database"}, "ground_state": {"method": "r²SCAN", "program": "dft", "energy_above_hull_meV_per_atom": 0, "magnetic_order": "antiferromagnetic", "kind_of_order_is_decided_in_this_method": false}, "notes_on_the_results": {"notes": ["The parameters are for atoms at rest. Velocities are for the γ ray of 73 keV. The splitting has the sign of eQVzz, for the ground level's tabulated quadrupole moment Q of +751 mb (Stone, IAEA, INDC(NDS)-0833, 2021). A site's number counts its element's sites in the structure's order.", "At Ir1 the calculation gives a contact hyperfine field of size 45.6 T.", "At Ir2, a coarser mesh of k-points changes the quadrupole splitting by 0.05 mm/s.", "At Ir2 the calculation gives a contact hyperfine field of size 19.9 to 24.7 T.", "By Löwdin's projections in the DFT code, Ir1's d orbitals hold 8.17 electrons, and dxy + dx²−y² − (dxz + dyz)/2 − dz² is +0.03, with z along the axis of Vzz; Ir2's d orbitals hold 8.15 electrons, and dxy + dx²−y² − (dxz + dyz)/2 − dz² is −0.02, with z along the axis of Vzz. These counts move charge from anions to cations, so they compare only between sites with like neighbours, and to about 0.03 electron. A positive imbalance makes Vzz more positive, but uneven p orbitals, which aren't counted, often outweigh it.", "The isomer shift is against Ir metal, from the density at the nucleus by a straight line that is fitted to the measured shifts of 7 sites. So few sites make the known error itself unsure, and five of them are complex ions, which we calculated in salts of our own choice.", "The remaining notes are on the crystal's structure and ground state.", "The magnetic order is undecided, since the lowest states are too close to rank with confidence."]}, "run_times": {"this_property": ["r²SCAN single point with electric field gradients (48 atoms, 196 k-points, spin-polarised): 3.8 min on 16 vCPUs (Intel Xeon).", "r²SCAN single point with electric field gradients on a coarser k-mesh as a check (48 atoms, 80 k-points, spin-polarised): 2.9 min on 16 vCPUs (Intel Xeon).", "r²SCAN single point (48 atoms, 144 k-points, spin-polarised): 5.0 min on 16 vCPUs (AMD EPYC).", "Together these used 3.1 vCPU-hours."]}}